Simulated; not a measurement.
{"formula": "Cs2NaVH6", "space_group": "P-3m1", "property": "electric field gradients and quadrupole couplings", "method": {"name": "r²SCAN", "program": "dft", "known_error": "In our tests on 74 crystals, none a known magnet or with a U, 83 quadrupole couplings lay typically 10% from the measured ones, but small ones can be far off, and in four salts with nearly degenerate d orbitals Fe's Mössbauer splittings were mostly 1.6 to 3 times too large."}, "notes": ["The gradients are for atoms at rest. Vzz is the tensor's principal value of largest size. A coupling is the size of eQVzz/h, for the isotope's tabulated quadrupole moment Q (Stone, IAEA, INDC(NDS)-0833, 2021).", "The gradients are those of the magnetic state, whose order, uneven filling of the orbitals or slight distortion can give a site a gradient or an asymmetry that the structure's symmetry forbids. Where it makes a site's atoms differ, the largest is given. An NQR line leaves out the hyperfine field of that order, which would split it.", "Our tests had no ²H.", "The remaining notes are on the crystal's structure and ground state.", "r²SCAN can choose the wrong magnetic order, or give one to a crystal that really has none."], "caution": "The crystal's structure or ground state is in some doubt; see the notes after the results.", "structure": {"cell": {"a": 6.404, "c": 5.701}, "sites": [["Cs", "2d", "1/3", "2/3", 0.2913], ["Na", "1a", 0, 0, 0], ["V", "1b", 0, 0, 0.5], ["H", "6i", 0.1314, 0.8686, 0.6908]], "relaxed_in": "r²SCAN", "starting_structure": "a calculated one from the Alexandria database"}, "values": {"sites": {"Cs": {"Vzz_1e21_V_per_m2": 7.22, "asymmetry": 0.22, "isotope": "133Cs", "quadrupole_coupling_size_MHz": 0.599, "highest_NQR_line_MHz": 0.128}, "Na": {"Vzz_1e21_V_per_m2": -2.21, "asymmetry": 0.03, "Vzz_axis": "along c", "isotope": "23Na", "quadrupole_coupling_size_MHz": 5.56, "highest_NQR_line_MHz": 2.78}, "V": {"Vzz_1e21_V_per_m2": -8.99, "asymmetry": 0.15, "isotope": "51V", "quadrupole_coupling_size_MHz": 11.3, "highest_NQR_line_MHz": 2.42}, "H": {"Vzz_1e21_V_per_m2": 0.5, "asymmetry": 0.03, "isotope": "2H", "quadrupole_coupling_size_MHz": 0.034, "highest_NQR_line_MHz": 0.026}}}, "ground_state": {"method": "r²SCAN", "program": "dft", "energy_above_hull_meV_per_atom": 55, "magnetic_order": "antiferromagnetic"}, "notes_on_the_results": {"notes": ["The remaining notes are on the crystal's structure and ground state.", "In its magnetic order, a distortion strains the crystal by up to 0.8% and shifts atoms by up to 0.02 Å, which is averaged out in the structure that is given.", "Without a U, the gap in r²SCAN of a compound with moments on an open d shell can be several times too narrow."]}, "run_times": {"this_property": ["r²SCAN single point with electric field gradients (20 atoms, 96 k-points, spin-polarised): 13 s on 16 vCPUs (Intel Xeon)."]}}